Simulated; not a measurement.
{"material": "amorphous SiO₂/largely crystalline HfO₂ with an oxide layer of 50% Ce and 50% Ti", "family": "dipole layers between amorphous silica and largely crystalline hafnia", "design": {"dopant": "Ti", "codopant": "Ce", "share": 50}, "added_cations_1e14_per_cm2": {"Ce": 3.63, "Ti": 3.63}, "method": "Learned potentials made this structure. NEP89 quenched the two films, and PET-MAD relaxed them, and then, with every mass set to 25 u, melted the middle of the stack at 5000 K, held it at 3200 K for 4.5 ps, cooled it to 1400 K in 9 ps and then to 100 K, and relaxed it. r²SCAN at 500 eV (PAW, Γ point, dipole correction) then relaxed it for up to 12 steps, towards 0.12 eV/Å. Atoms tagged 0 stayed where the potentials put them, and those tagged 2 moved as one body. The undoped stacks' and crystalline oxides' values were calculated beforehand in the DFT code, with the same PAW files. A threshold shift is the vacuum step of a blank, which is the same stack with a layer of HfO₂, less this stack's.", "check_against_measurements": "This method missed its check: for six elements, differences between mean shifts were 0.32 V off, where 0.25 was allowed and predicting no change gives 0.44. That supports a large change's direction, and not its size. The other quantities are unchecked. No measured shift was compared for Ce. Measured with Ti alone, in other stacks: about +0.25 V for 1 nm of its oxide (Maeng et al., Applied Physics Letters 96, 082905, 2010).", "limits": "There is no silicon channel, gate metal or fixed charge, and the layer was put at the interface by hand. The potentials have no explicit long-range electrostatics. PET-MAD's energies favour large dipoles more than r²SCAN's do, so it probably exaggerates differences between layers. The slab's free faces can set its gap. The melt's height is fixed by an assumed volume for each oxide, which the added thickness mostly repeats.", "note": "This is one small glass. Its step scatters from glass to glass by 0.6 to 1.2 V, depending on the layer, so only the mean of many is a prediction. A state's shares are as the DFT code divides it among the atoms, and another division would give other shares.", "zero_of_the_shifts": "The blank only adds HfO₂ to HfO₂, which should shift nothing, yet its vacuum step lies 0.26 ± 0.05 V from that of the stack with no layer, for an unknown cause. So the zero of these shifts is unsure by about that much, and those from the blank were mostly more negative than the measured ones.", "threshold_shift_of_all_cells_V": {"mean": -0.348, "standard_error": 0.055, "cells": 124, "mean_from_the_stack_with_no_layer": -0.085}, "r2SCAN": {"vacuum_step_hafnia_less_silica_eV": -0.259, "slab_gap_eV": 0.767, "highest_filled_state_shares": {"Si": 0.0, "O": 0.96, "Hf": 0.04, "Ce": 0.0, "Ti": 0.0}, "lowest_empty_state_shares": {"Si": 0.0, "O": 0.04, "Hf": 0.0, "Ce": 0.96, "Ti": 0.0}, "threshold_shift_V": -1.16, "largest_force_left_eV_per_angstrom": 0.062, "dopants": {"Ce": {"effective_coordination_number": 5.0, "oxygen_bond_angstrom": 2.229, "share_of_its_oxygens_on_Si": 0.6, "share_of_its_oxygens_on_Hf": 0.35}, "Ti": {"effective_coordination_number": 4.42, "oxygen_bond_angstrom": 1.867, "share_of_its_oxygens_on_Si": 0.33, "share_of_its_oxygens_on_Hf": 0.44}}, "Si_O_Si_bridges": 39, "oxygens_on_one_Si": 19, "O_O_bonds": 0}, "structure_from_the_learned_potentials": {"cell_angstrom": [10.5, 10.5, 29.0], "elements": "Si O O Si Si Si Si O O Si Si O Si O O O O O O Si O O Si O O O O Si O Si O Si O O O O O O Si O O O Si O Si O Si Si O Si O Si Si O O Si O O O O O O O Si O Si O O O O O O O O O Hf Hf Hf O O O Hf O Hf O Hf O Hf Hf Hf O O O Hf O O Hf Hf O O Hf Hf O O O Hf O O Hf O O Hf O O O O O Hf Hf O O Hf O O Hf O O Hf Hf O O O O O O O O O O O Hf O O O O Ce Ti O O O O Ce O Ti O O O O O O Ce O O Ce Ti O O Ti", "tags": "000110000011010101110110011001011111011101001111100011011110010010101010121212222212222122112112112121211122111211212122112212222111211211211122111111111111111111111111", "positions_angstrom": [[0.76, 0.581, 5.798], [4.452, 4.374, 7.964], [8.65, 3.185, 6.687], [0.631, 1.934, 11.85], [9.793, 4.344, 10.474], [4.683, 7.5, 6.497], [5.706, 1.906, 5.89], [0.191, 9.733, 6.505], [2.17, 0.05, 5.145], [8.631, 1.666, 6.098], [7.5, 7.87, 10.645], [6.906, 0.98, 13.412], [9.533, 9.768, 7.647], [9.272, 7.968, 15.301], [4.379, 6.017, 5.885], [10.336, 2.102, 13.248], [1.183, 1.844, 6.723], [8.408, 9.221, 10.596], [3.679, 3.743, 10.559], [3.796, 9.43, 13.449], [5.341, 3.475, 5.626], [5.475, 10.07, 9.388], [5.734, 2.102, 13.505], [3.704, 10.429, 7.4], [3.813, 7.754, 7.853], [6.05, 8.322, 11.175], [10.341, 5.845, 10.764], [9.352, 4.511, 7.291], [2.787, 3.875, 5.987], [2.488, 6.959, 16.192], [4.206, 8.718, 5.507], [8.594, 8.9, 16.409], [10.331, 9.832, 9.035], [8.365, 2.537, 15.563], [4.204, 7.865, 13.325], [4.536, 1.989, 14.599], [7.197, 1.58, 5.348], [3.602, 8.401, 10.293], [3.288, 4.288, 9.103], [6.651, 3.466, 13.767], [8.646, 0.603, 7.34], [0.383, 3.242, 10.912], [1.56, 3.396, 6.935], [2.054, 3.38, 8.48], [3.007, 7.405, 9.184], [2.903, 4.44, 13.865], [0.873, 7.056, 10.81], [3.689, 2.194, 11.078], [1.393, 7.536, 9.333], [7.62, 7.162, 7.646], [9.89, 1.242, 5.105], [4.726, 0.668, 8.431], [4.872, 9.298, 10.72], [2.287, 1.794, 11.807], [8.622, 8.436, 7.643], [9.968, 9.698, 10.599], [7.25, 7.043, 9.225], [3.896, 1.427, 9.635], [5.02, 2.28, 12.028], [9.582, 4.357, 8.887], [0.354, 4.46, 6.656], [10.438, 0.611, 11.175], [4.675, 0.869, 5.171], [4.265, 4.461, 6.34], [0.209, 8.445, 11.397], [3.661, 10.243, 5.775], [3.116, 5.834, 9.464], [8.454, 5.859, 7.062], [4.084, 6.623, 15.756], [5.608, 1.663, 7.507], [8.406, 4.013, 11.221], [6.298, 7.531, 6.759], [2.217, 1.947, 19.438], [6.545, 1.572, 23.893], [9.36, 4.972, 16.026], [5.107, 1.57, 22.367], [7.744, 1.494, 17.242], [10.363, 5.066, 22.363], [6.22, 10.319, 22.08], [8.99, 5.064, 23.831], [3.694, 6.826, 21.888], [10.357, 1.57, 22.364], [9.496, 8.942, 17.783], [5.105, 8.572, 22.373], [3.692, 10.324, 21.885], [7.693, 10.319, 23.465], [8.952, 3.31, 21.88], [3.634, 6.772, 19.698], [7.695, 6.818, 23.465], [7.696, 3.315, 23.463], [9.642, 0.991, 17.916], [10.077, 5.074, 20.384], [3.734, 8.576, 23.845], [8.764, 1.093, 14.091], [7.821, 5.342, 19.312], [8.946, 6.82, 21.881], [3.381, 10.406, 19.707], [9.068, 10.192, 19.57], [1.293, 8.571, 23.892], [2.534, 5.126, 19.767], [2.443, 6.82, 23.47], [8.999, 3.466, 19.789], [6.228, 3.318, 22.072], [9.754, 1.561, 20.294], [5.067, 5.705, 13.079], [3.558, 3.409, 19.776], [0.979, 3.318, 22.072], [6.551, 5.066, 23.893], [1.037, 1.709, 17.843], [7.057, 8.344, 16.719], [1.119, 3.122, 16.337], [2.444, 3.318, 23.466], [4.628, 1.527, 20.236], [4.903, 8.736, 20.233], [0.972, 6.82, 22.079], [8.381, 10.436, 15.834], [0.97, 10.321, 22.079], [9.127, 6.787, 19.749], [2.44, 10.321, 23.469], [8.986, 8.57, 23.836], [10.491, 6.461, 18.209], [6.146, 8.747, 18.642], [3.736, 1.571, 23.841], [3.701, 3.317, 21.884], [6.075, 4.852, 18.393], [6.22, 6.821, 22.082], [1.299, 5.068, 23.892], [10.357, 8.571, 22.365], [5.112, 5.068, 22.368], [5.401, 6.804, 18.442], [2.875, 1.386, 16.645], [7.739, 8.315, 19.762], [8.942, 10.321, 21.878], [5.072, 4.945, 20.229], [1.456, 8.301, 16.266], [6.546, 8.569, 23.895], [10.286, 8.57, 20.167], [2.798, 7.222, 17.854], [1.293, 1.574, 23.894], [7.289, 0.056, 18.695], [1.105, 8.338, 18.351], [2.222, 9.701, 13.595], [3.739, 5.069, 23.837], [8.986, 1.565, 23.838], [10.435, 3.5, 18.404], [3.166, 3.541, 15.726], [4.408, 0.474, 16.276], [9.657, 9.95, 13.512], [4.382, 10.128, 12.045], [7.95, 6.765, 11.696], [7.546, 5.831, 14.118], [5.895, 7.112, 14.92], [1.582, 10.287, 18.44], [7.779, 4.398, 15.262], [4.613, 9.77, 14.844], [2.439, 8.454, 19.944], [6.498, 5.024, 16.357], [7.415, 3.039, 18.516], [5.881, 1.33, 16.666], [4.365, 3.779, 17.915], [6.751, 5.016, 12.09], [2.02, 6.635, 11.869], [1.885, 5.428, 16.463], [0.477, 8.493, 14.052], [3.156, 6.149, 13.229], [4.464, 9.964, 17.957], [2.013, 6.869, 14.488], [0.25, 4.838, 17.121]]}, "structure_after_r2SCAN": {"cell_angstrom": [10.5, 10.5, 29.0], "elements": "Si O O Si Si Si Si O O Si Si O Si O O O O O O Si O O Si O O O O Si O Si O Si O O O O O O Si O O O Si O Si O Si Si O Si O Si Si O O Si O O O O O O O Si O Si O O O O O O O O O Hf Hf Hf O O O Hf O Hf O Hf O Hf Hf Hf O O O Hf O O Hf Hf O O Hf Hf O O O Hf O O Hf O O Hf O O O O O Hf Hf O O Hf O O Hf O O Hf Hf O O O O O O O O O O O Hf O O O O Ce Ti O O O O Ce O Ti O O O O O O Ce O O Ce Ti O O Ti", "tags": "000110000011010101110110011001011111011101001111100011011110010010101010121212222212222122112112112121211122111211212122112212222111211211211122111111111111111111111111", "positions_angstrom": [[0.76, 0.581, 5.798], [4.452, 4.374, 7.964], [8.65, 3.185, 6.687], [0.608, 1.918, 11.84], [9.788, 4.33, 10.474], [4.683, 7.5, 6.497], [5.706, 1.906, 5.89], [0.191, 9.733, 6.505], [2.17, 0.05, 5.145], [8.631, 1.666, 6.098], [7.476, 7.833, 10.648], [6.892, 0.912, 13.325], [9.533, 9.768, 7.647], [9.224, 7.885, 15.218], [4.379, 6.017, 5.885], [10.304, 2.07, 13.233], [1.183, 1.844, 6.723], [8.401, 9.173, 10.609], [3.65, 3.73, 10.561], [3.793, 9.367, 13.446], [5.341, 3.475, 5.626], [5.472, 10.08, 9.396], [5.699, 2.015, 13.447], [3.704, 10.429, 7.4], [3.813, 7.754, 7.853], [6.015, 8.288, 11.141], [10.289, 5.846, 10.774], [9.352, 4.511, 7.291], [2.787, 3.875, 5.987], [2.466, 6.857, 16.139], [4.206, 8.718, 5.507], [8.556, 8.81, 16.337], [10.32, 9.816, 9.037], [8.298, 2.454, 15.507], [4.162, 7.798, 13.257], [4.486, 1.844, 14.506], [7.197, 1.58, 5.348], [3.555, 8.438, 10.27], [3.285, 4.291, 9.104], [6.571, 3.396, 13.74], [8.646, 0.603, 7.34], [0.39, 3.244, 10.915], [1.56, 3.396, 6.935], [2.054, 3.38, 8.48], [3.0, 7.402, 9.178], [2.946, 4.369, 13.817], [0.861, 7.026, 10.783], [3.657, 2.173, 11.055], [1.378, 7.466, 9.29], [7.62, 7.162, 7.646], [9.89, 1.242, 5.105], [4.726, 0.668, 8.431], [4.852, 9.293, 10.714], [2.262, 1.757, 11.783], [8.622, 8.436, 7.643], [9.954, 9.679, 10.601], [7.251, 7.02, 9.218], [3.869, 1.428, 9.606], [5.01, 2.24, 11.965], [9.582, 4.357, 8.887], [0.354, 4.46, 6.656], [10.402, 0.61, 11.148], [4.675, 0.869, 5.171], [4.265, 4.461, 6.34], [0.236, 8.434, 11.362], [3.661, 10.243, 5.775], [3.179, 5.842, 9.486], [8.454, 5.859, 7.062], [4.071, 6.571, 15.683], [5.608, 1.663, 7.507], [8.403, 3.956, 11.209], [6.298, 7.531, 6.759], [2.188, 1.874, 19.384], [6.522, 1.471, 23.827], [9.339, 4.869, 15.984], [5.084, 1.47, 22.301], [7.694, 1.402, 17.196], [10.339, 4.965, 22.297], [6.196, 10.219, 22.014], [8.967, 4.964, 23.765], [3.67, 6.725, 21.822], [10.334, 1.469, 22.298], [9.468, 8.852, 17.699], [5.081, 8.471, 22.307], [3.668, 10.223, 21.819], [7.669, 10.218, 23.399], [8.928, 3.21, 21.814], [3.619, 6.673, 19.634], [7.672, 6.718, 23.399], [7.672, 3.215, 23.397], [9.6, 0.905, 17.832], [10.052, 4.973, 20.312], [3.711, 8.475, 23.779], [8.731, 1.015, 14.046], [7.822, 5.259, 19.203], [8.922, 6.72, 21.814], [3.356, 10.311, 19.658], [9.042, 10.095, 19.502], [1.27, 8.47, 23.826], [2.537, 5.023, 19.687], [2.419, 6.72, 23.404], [8.976, 3.376, 19.733], [6.205, 3.218, 22.006], [9.752, 1.466, 20.206], [5.083, 5.673, 13.094], [3.554, 3.304, 19.712], [0.956, 3.217, 22.006], [6.528, 4.966, 23.827], [0.994, 1.616, 17.816], [7.019, 8.248, 16.645], [1.118, 3.012, 16.296], [2.421, 3.217, 23.4], [4.609, 1.416, 20.156], [4.882, 8.644, 20.167], [0.948, 6.719, 22.013], [8.322, 10.345, 15.759], [0.946, 10.221, 22.013], [9.115, 6.684, 19.696], [2.417, 10.221, 23.403], [8.963, 8.47, 23.769], [10.483, 6.365, 18.134], [6.129, 8.641, 18.6], [3.712, 1.47, 23.775], [3.677, 3.216, 21.818], [6.064, 4.76, 18.331], [6.197, 6.72, 22.016], [1.275, 4.967, 23.826], [10.333, 8.47, 22.299], [5.088, 4.967, 22.302], [5.39, 6.707, 18.382], [2.873, 1.289, 16.614], [7.727, 8.216, 19.692], [8.918, 10.22, 21.812], [5.079, 4.826, 20.152], [1.434, 8.196, 16.203], [6.523, 8.469, 23.829], [10.27, 8.474, 20.08], [2.787, 7.13, 17.789], [1.27, 1.473, 23.828], [7.262, -0.048, 18.614], [1.09, 8.251, 18.296], [2.231, 9.662, 13.628], [3.716, 4.968, 23.771], [8.962, 1.464, 23.772], [10.412, 3.416, 18.346], [3.166, 3.398, 15.698], [4.397, 0.35, 16.26], [9.655, 9.893, 13.458], [4.379, 10.096, 12.056], [7.886, 6.716, 11.7], [7.523, 5.734, 14.059], [5.891, 7.05, 14.841], [1.557, 10.197, 18.386], [7.761, 4.316, 15.228], [4.662, 9.625, 14.827], [2.416, 8.347, 19.883], [6.472, 4.987, 16.29], [7.389, 2.953, 18.451], [5.817, 1.305, 16.613], [4.35, 3.679, 17.828], [6.725, 4.917, 12.049], [2.005, 6.588, 11.827], [1.886, 5.319, 16.4], [0.467, 8.412, 14.008], [3.145, 6.069, 13.189], [4.444, 9.858, 17.9], [1.985, 6.761, 14.437], [0.243, 4.755, 17.088]]}, "run_times": ["melt and quench of 2 cells with the learned potential PET-MAD, 64 runs (168 atoms): 2,435 to 5,540 s each on 4 vCPUs (AMD EPYC, Intel Xeon).", "r²SCAN relaxation, 128 runs (168 atoms): 388 to 6,854 s each on 16 vCPUs (AMD EPYC, Intel Xeon).", "HSE06 single point, 3 runs (168 atoms): 588 to 840 s each on 16 vCPUs (AMD EPYC)."]}